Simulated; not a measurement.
{"formula": "RbCuZrTe3", "space_group": "P2_1/m", "property": "Bader charges", "method": {"name": "r²SCAN+rVV10, with Bader's analysis of the density", "program": "our DFT code", "known_error": "In our tests on over 100 crystals, our DFT code's and VASP's mean charges of an element differed by 0.01 e in the median, and by about 0.3 e at most, in perchlorates, where our DFT code's match a calculation with all the electrons."}, "notes": ["Sites are numbered by element in the order of the structure's list, and are given only where an element's atoms differ by 0.05 e or more.", "A Bader charge is not an oxidation state: in a salt it's usually smaller, and in an alloy it also counts how the atoms share the space.", "Our own script averages the atoms' charges, and gives any maximum of the density on a bond between two like atoms of a non-metal or metalloid to those atoms.", "The values leave out spin–orbit coupling.", "The remaining notes are on the crystal's structure and ground state.", "r²SCAN+rVV10 puts Cu's and Ag's filled d levels too high, so such a compound's gap is typically 0.6 to 1.1 eV too narrow, and can close.", "With spin–orbit coupling a gap in r²SCAN+rVV10 is usually too narrow, so it needn't be nearer the real one than the gap without."], "structure": {"cell": {"a": 9.531, "b": 4.159, "c": 10.331, "beta": 112.85}, "sites": [["Rb", "2e", 0.2334, 0.25, 0.2604], ["Cu", "2e", 0.0854, 0.25, 0.602], ["Zr", "2e", 0.6954, 0.25, 0.1666], ["Te", "2e", 0.1058, 0.25, 0.861], ["Te", "2e", 0.531, 0.25, 0.8532], ["Te", "2e", 0.7834, 0.25, 0.4598]], "relaxed_in": "r²SCAN+rVV10", "starting_structure": "a calculated one from the Alexandria database"}, "values": {"mean_charges_e": {"Rb": 0.79, "Cu": 0.17, "Zr": 1.81, "Te": -0.92}, "charges_of_unlike_sites_e": {"Te1": -0.95, "Te2": -1.06, "Te3": -0.77}, "mean_basin_volumes_Å3": {"Rb": 28.6, "Cu": 15.4, "Zr": 15.0, "Te": 42.2}}, "ground_state": {"method": "r²SCAN+rVV10", "program": "our DFT code", "energy_above_hull_meV_per_atom": 0, "magnetic_order": "none"}, "notes_on_the_results": {"notes": ["The remaining notes are on the crystal's structure and ground state.", "Spin–orbit coupling takes the ground state's density of states at the Fermi level from 0.00 to 0.03 per eV per atom."]}, "run_times": {"this_property": ["Our DFT code, r²SCAN+rVV10 single point with Bader charges (12 atoms, 120 k-points): 24 s on 16 vCPUs (Intel Xeon)."]}}